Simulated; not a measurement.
{"formula": "ScMnB4", "space_group": "Pbam", "property": "altermagnetism and spin splitting", "method": {"name": "r²SCAN", "program": "The DFT code and BoltzTraP2 26.3.1", "known_error": "Its classing of a given order agreed with a second analysis for all 137 antiferromagnets in our tests, and r²SCAN overstated the largest splitting by 40% in the one metal that we set against photoemission (Yang et al., arXiv:2405.12575)."}, "notes": ["The remaining notes are on the crystal's structure and ground state.", "r²SCAN can give a metal moments that are too large, or that the real one lacks, and can choose the wrong order."], "structure": {"cell": {"a": 5.809, "b": 11.235, "c": 3.231}, "sites": [["Sc", "4g", 0.129, 0.1491, 0], ["Mn", "4g", 0.1328, 0.4123, 0], ["B", "4h", 0.0229, 0.694, 0.5], ["B", "4h", 0.1154, 0.5482, 0.5], ["B", "4h", 0.1336, 0.9684, 0.5], ["B", "4h", 0.2103, 0.8137, 0.5]], "relaxed_in": "r²SCAN", "starting_structure": "a calculated one from the Open Quantum Materials Database"}, "values": {"is_altermagnet": true, "largest_spin_moment_within_a_sphere_μB": 1.77, "wave_type": "d", "mean_splitting_in_the_top_1_eV_of_filled_states_eV": 0.05, "mean_splitting_in_the_bottom_1_eV_of_empty_states_eV": 0.06, "largest_splitting_in_those_filled_states_eV": 0.338, "largest_spin_polarisation_of_a_current_percent": 31, "is_clearly_below_other_sorts_of_order": null, "best_other_order_less_best_altermagnet_meV_per_magnetic_atom": 5.2}, "ground_state": {"method": "r²SCAN", "program": "dft", "energy_above_hull_meV_per_atom": 0, "magnetic_order": "antiferromagnetic"}, "notes_on_the_results": {"notes": ["In the calculated order, spins are parallel out to 4.09 Å, and opposed in all of the Mn–Mn pairs at 4.66 Å and in none at 4.70 Å. The real crystal's pattern can be another.", "It is an altermagnet, of d-wave type. No translation or inversion takes one spin's atoms to the other's, but a twofold screw rotation does. So the two spins' bands are split, with a sign that changes across two surfaces through Γ. Of the orders that were searched, the best that isn't an altermagnet lies 11 meV per Mn higher. That compares the best order of each sort on the structure and k-points of the search's rougher runs, and so leaves out what each gains by relaxing. The two oppose about the same shares of the near pairs of spins, so a list of orders by those shares may show them as one. An order that alternates from cell to cell is no altermagnet. For each of the 7 distinct ways to double the cell, the one that is most like this order was also run, with no atom moved from this order's own relaxed structure. The lowest of those, which alternates across the (010) planes, lies 5.2 meV per Mn higher. The energy that is given for the best other order counts the lowest of the doubled cells too.", "The splittings leave out spin–orbit coupling, and are between each band and the same band of the other spin at its k-point. A mean splitting is over a mesh of 1,009 k-points that is skewed to keep off the planes where symmetry allows no splitting. The largest splitting found in the top 1 eV of the filled states is 0.34 eV, between −0.23 and +0.10 eV from the Fermi level, at a point near k = (0.37, 0.33, 0.17). Bands are paired in order of energy, which understates a splitting where they cross. By BoltzTraP2, at 300 K and with one relaxation time for both spins, a current is polarised by up to 31%, one way roughly along [2 1 0] and the other way roughly along [2 −1 0]. Here k is in the reciprocal axes of the conventional cell."]}, "run_times": {"this_property": ["r²SCAN single point with band energies (24 atoms, 396 k-points, bands at 504 k-points, spin-polarised): 61 s on 16 vCPUs (AMD EPYC).", "BoltzTraP2, band interpolation and Boltzmann transport for one spin (24 atoms, 6 bands, 281 irreducible k-points): 2 s on 16 vCPUs (AMD EPYC).", "r²SCAN single point, 8 runs (spin-polarised): from 14 s (24 atoms, 192 k-points) to 43 s (48 atoms, 96 k-points) on 16 vCPUs (AMD EPYC), summing to 4.0 min.", "Together these used 82 vCPU-minutes."]}}